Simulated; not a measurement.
{"formula": "UPu2S6", "space_group": "Immm", "property": "vacancy", "of": {"defect": "S vacancy", "charge": 0}, "method": {"name": "r²SCAN supercell, relaxed in a fixed cell", "program": "dft", "known_error": "In 25 pure metals the vacancy's energy was 0.3 eV from the measured one on average and up to 1.1 eV off; no alloy or metallic compound was checked, and of magnetic compounds only two oxides, whose O vacancies were 0.3 and 0.9 eV too high."}, "notes": ["An element's sites are numbered in the order in which the structure lists them.", "The values leave out spin–orbit coupling.", "The remaining notes are on the crystal's structure and ground state.", "A partly filled 5f shell has several states in r²SCAN, and a calculation can end in one that is up to 0.1 eV per atom above the lowest, with another gap and another ranking of the magnetic orders.", "The ground state's moments on uranium and plutonium are the spins alone, without the orbital moments that spin–orbit coupling brings. The real moments on uranium and plutonium, and their order, may be quite different, or they may vanish.", "r²SCAN puts the filled 5f levels of uranium and plutonium too high and the empty ones too low, which can close a gap, and then makes its magnetic order unreliable.", "r²SCAN can give a metal moments that are too large, or that the real one lacks, and can choose the wrong order."], "caution": "The crystal's structure or ground state is in some doubt; see the notes after the results.", "values": {"formation_energy_with_its_atom_put_in_its_element_eV": null, "element_as": null, "change_of_net_moment_muB": null}, "structure": {"cell": {"a": 4.611, "b": 6.561, "c": 13.506}, "sites": [["U", "2a", 0, 0, 0], ["Pu", "4i", 0, 0, 0.333], ["S", "4h", 0, 0.2591, 0.5], ["S", "8l", 0, 0.2522, 0.1658]], "relaxed_in": "r²SCAN", "starting_structure": "a calculated one from the Alexandria database"}, "ground_state": {"method": "r²SCAN", "program": "dft", "energy_above_hull_meV_per_atom": 9, "magnetic_order": "ferromagnetic", "kind_of_order_is_decided_in_this_method": false}, "notes_on_the_results": {"notes": ["Its energy isn't settled. Its run on the final, finer k-points didn't finish, which leaves only its energy on the relaxation's. In a supercell of 54 atoms that repeats every 10.2 Å, the calculation gave 0.37 eV for the vacancy on S1, against orthorhombic S₈ (space group Fddd). Relaxed again without the vacancy, the supercell stays 0.11 eV above the undistorted crystal, so the vacancy is set against the undistorted one, with only 0.05 eV taken off for that. The cell's net moment changed by +2.00 μB. A lone vacancy's energy in this crystal may be very different, so nothing here counts as a value. A learned potential (PET-OMat) gave DFT its first guess.", "The remaining notes are on the crystal's structure and ground state.", "The magnetic order is undecided, since an order that lay near or below parallel spins in rougher runs has no final run on this structure.", "Spin–orbit coupling takes the ground state's density of states at the Fermi level from 0.36 to 0.57 per eV per atom. So large a change may come from a sharp peak, and is then unreliable."]}, "run_times": {"this_property": ["The learned potential PET-OMat, relaxations of a supercell with a vacancy (53 atoms, 3 defect positions): 54 s on 16 vCPUs (AMD EPYC).", "r²SCAN relaxation in a fixed cell, with its SCF unconverged, 7 runs (12 k-points, spin-polarised): from 6.9 min (54 atoms) to 27 min (53 atoms) on 16 vCPUs, summing to 1.9 h.", "r²SCAN relaxation in a fixed cell, 7 runs (12 k-points, spin-polarised): from 92 min (54 atoms, 5 steps) to 2.9 h (53 atoms, 9 steps) on 32 vCPUs (Intel Xeon), summing to 15 h.", "r²SCAN single point, with its SCF unconverged, 3 runs (spin-polarised): from 52 min (18 atoms, 432 k-points) to 3.1 h (53 atoms, 144 k-points) on 16 vCPUs (Intel Xeon), summing to 6.4 h.", "r²SCAN single point (18 atoms, 432 k-points, spin-polarised): 59 min on 32 vCPUs (Intel Xeon).", "r²SCAN single point, 5 runs (spin-polarised): from 7.0 min (18 atoms, 36 k-points) to 71 min (53 atoms, 12 k-points) on 16 vCPUs (Intel Xeon), summing to 4.1 h.", "r²SCAN single point, out of memory (53 atoms, 144 k-points, spin-polarised): 7 s on 32 vCPUs (Intel Xeon).", "Together these used 701 vCPU-hours.", "Its runs, timed or not, include those on the perfect crystal, but not any shared ones behind its element's energy."]}}